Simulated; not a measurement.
{"material": "amorphous Si₄₈H₂₈C₁₈N₆ at 1.951 g/cm³", "family": "covalent amorphous films", "design": {"base": "Si", "second": "N", "second_percent": 6, "third": "H", "third_percent": 28, "fourth": "C", "fourth_percent": 18, "packing": 84}, "nominal_atomic_percent": {"C": 18.0, "H": 28.0, "N": 6.0, "Si": 48.0}, "method": "One cell of this glass, which learned potentials quenched from the melt and DFT then relaxed. One cell's values scatter about the glass's. Springs hindered gas molecules from forming while it was hot, and where there is Si they also hinder any O from bonding to C or H. The density is an input. So fast a quench leaves far more dangling bonds than a real film has, and the composition may really crystallise or unmix. VASP then calculated the cells in r²SCAN+rVV10 at one k-point, without spin. A cell counts as relaxed if no force is over 0.15 eV/Å. A learned potential proposes how the ions follow a strain or a field, and directions in which it slides are pinned. That can leave one cell's modulus a fifth too high. The moduli are Voigt's averages, an upper bound. Neighbours are counted within 0.4 Å of the sum of their covalent radii but not across four-membered rings, and their means are over the atoms other than hydrogen. The mean bond length averages each kind of bond's median, and leaves out bonds to hydrogen. The formation energy is from the elements' crystals and molecules, whose runs had their own cutoff and k-meshes, with no correction. The electrons' responses are plain r²SCAN's. The spectrum is of independent electrons on a finer mesh, with the empty bands raised by HSE06's shift. The index is at 633 nm, from ε∞ in a finite field, with that spectrum's dispersion. A defect's absorption can pull a cell's index below √ε∞.", "check_against_measurements": {"summary": "Against measurements on deposited films, at their measured densities, this method's mean error, and its root-mean-square error in a change, were: Young's modulus 15% high and 31% (9 cases, and 4 with no value); index 31% high and 76% (10 cases, and 7 with no value); dielectric constant κ 4% low and 23% (13 cases, and 1 with no value). Over amorphous materials of all sorts, they were 1% high and 2% for 50 bond lengths, and 1% high and 13% for 53 coordination numbers. The index did no better than predicting no change. No formation energy or thermal conductivity was compared.", "properties": {"Young's modulus": {"bar": "missed, with an error in a change of 31%, against a bar of 22% and 143% for predicting no change", "least_change_taken_as_resolved": "37%"}, "dielectric constant κ": {"bar": "missed, with an error in a change of 23%, against a bar of 15% and 40% for predicting no change", "least_change_taken_as_resolved": "27%"}, "mean bond length": {"bar": "missed, with an error in a change of 2.7% among films, against a bar of 2% and 22% for predicting no change", "least_change_taken_as_resolved": "4%"}, "mean coordination number": {"bar": "missed, with an error in a change of 13% (15% among films), against a bar of 10% and 69% for predicting no change", "least_change_taken_as_resolved": "17%"}}, "failed": {"refractive index": "an error in a change of 76%, against a bar of 3.5% and 18% for predicting no change"}}, "caution": "Some of these results are doubtful; see the notes after them.", "atoms_in_the_cell": {"C": 23, "H": 35, "N": 7, "Si": 60}, "density_g_per_cm3": 1.951, "youngs_modulus_gpa": 86.363, "mean_coordination": 3.9, "mean_bond_length_angstrom": 2.031, "formation_energy_ev_per_atom": 0.046, "pressure_gpa": -3.294, "bulk_modulus_gpa": 48.369, "shear_modulus_gpa": 35.912, "hse06_gap_between_levels_at_gamma_ev": 0.54, "failures": ["It gave no response to a field. Its gap in r²SCAN is under 0.25 eV, which is too narrow for a finite field."], "structure_from_the_learned_potential": {"cubic_cell_side_angstrom": 12.126, "positions_angstrom": {"C": [[5.973, 9.269, 9.002], [1.378, 10.932, 0.793], [1.193, 10.939, 8.211], [0.148, 5.826, 1.498], [0.952, 8.157, 2.735], [9.95, 7.427, 3.129], [3.602, 9.258, 7.85], [11.939, 5.718, 10.431], [1.954, 3.943, 12.006], [12.047, 0.485, 5.812], [2.534, 1.342, 7.496], [2.811, 6.301, 10.592], [0.839, 8.453, 6.143], [0.196, 3.276, 5.979], [10.464, 3.934, 8.372], [11.357, 9.915, 4.477], [3.987, 2.658, 9.949], [1.278, 3.582, 8.917], [3.93, 11.747, 9.766], [10.768, 10.2, 7.77], [0.898, 8.336, 9.141], [1.478, 0.986, 10.517], [1.344, 3.709, 3.104]], "H": [[4.179, 10.481, 0.952], [2.11, 1.656, 4.655], [10.423, 7.283, 12.112], [5.333, 8.331, 4.913], [8.721, 1.688, 8.445], [10.193, 8.048, 6.143], [10.857, 3.96, 3.749], [11.222, 9.537, 1.206], [8.995, 1.193, 2.258], [7.731, 0.775, 0.254], [9.396, 4.641, 10.891], [5.989, 10.478, 3.912], [11.718, 3.058, 1.197], [8.725, 9.424, 4.572], [3.615, 11.737, 10.912], [7.939, 7.546, 8.568], [6.303, 6.235, 5.639], [2.84, 11.453, 3.015], [8.012, 11.804, 3.782], [6.079, 0.302, 2.498], [5.884, 8.365, 12.114], [8.252, 3.791, 6.802], [8.09, 5.328, 8.602], [9.464, 10.122, 2.464], [2.045, 10.111, 4.417], [6.082, 1.031, 10.784], [10.524, 7.296, 8.691], [7.305, 7.674, 3.611], [8.852, 3.73, 4.393], [10.015, 2.07, 4.632], [3.046, 3.129, 5.643], [9.399, 5.893, 6.633], [10.711, 0.259, 3.433], [6.556, 3.649, 9.95], [3.423, 1.549, 0.294]], "N": [[11.535, 10.898, 10.561], [11.269, 0.964, 8.672], [0.274, 5.929, 7.465], [11.272, 2.777, 10.803], [0.811, 8.101, 11.972], [0.098, 5.973, 4.551], [3.163, 9.325, 10.86]], "Si": [[10.665, 4.308, 10.215], [10.883, 1.985, 5.814], [0.682, 4.054, 1.359], [5.063, 1.115, 9.704], [4.006, 4.01, 6.399], [4.543, 10.374, 6.608], [1.486, 4.872, 10.392], [2.348, 2.156, 2.991], [1.771, 9.177, 7.636], [0.951, 9.122, 4.352], [11.838, 11.765, 7.454], [3.157, 5.969, 5.555], [6.538, 11.844, 3.784], [1.975, 8.027, 10.665], [2.708, 2.285, 11.338], [3.014, 2.97, 8.341], [11.792, 6.721, 12.045], [9.823, 9.198, 3.583], [2.273, 0.107, 8.963], [4.946, 7.901, 8.057], [9.012, 4.818, 7.569], [3.128, 5.524, 0.212], [11.168, 9.154, 6.209], [0.537, 9.207, 1.18], [5.308, 4.459, 0.755], [7.647, 3.758, 1.425], [10.628, 1.423, 11.748], [7.305, 5.96, 0.93], [0.058, 4.233, 4.345], [2.752, 5.016, 3.424], [6.747, 10.458, 7.735], [0.06, 4.226, 7.604], [1.558, 11.984, 2.48], [9.028, 10.388, 8.619], [10.051, 2.143, 7.951], [1.872, 6.612, 1.969], [7.723, 4.41, 3.71], [11.931, 6.847, 8.885], [5.167, 7.172, 5.827], [5.818, 1.241, 5.406], [4.615, 6.297, 9.9], [6.003, 0.535, 7.65], [4.24, 9.925, 9.491], [3.891, 0.452, 6.474], [12.078, 9.947, 9.21], [11.808, 11.687, 4.156], [8.689, 1.713, 0.903], [3.025, 10.491, 0.023], [0.911, 6.615, 5.99], [6.485, 7.269, 11.284], [5.72, 3.463, 4.713], [8.292, 6.702, 3.057], [1.334, 1.733, 6.06], [11.635, 6.804, 3.037], [4.369, 3.447, 2.763], [0.301, 2.11, 9.702], [7.612, 8.554, 9.626], [10.247, 12.004, 9.989], [5.203, 4.042, 10.454], [0.373, 11.96, 11.62]]}}, "structure_relaxed_by_dft": {"cubic_cell_side_angstrom": 12.126, "positions_angstrom": {"C": [[5.97, 9.302, 8.986], [1.35, 10.939, 0.854], [1.217, 10.954, 8.215], [0.101, 5.826, 1.489], [0.898, 8.148, 2.729], [9.909, 7.436, 3.139], [3.611, 9.29, 7.842], [11.941, 5.714, 10.424], [1.936, 3.946, 12.019], [12.043, 0.476, 5.812], [2.552, 1.331, 7.493], [2.817, 6.297, 10.583], [0.846, 8.457, 6.136], [0.186, 3.253, 5.979], [10.476, 3.926, 8.371], [11.354, 9.91, 4.48], [4.014, 2.701, 9.923], [1.289, 3.575, 8.905], [3.958, 11.783, 9.77], [10.784, 10.212, 7.774], [0.904, 8.333, 9.135], [1.506, 0.999, 10.523], [1.324, 3.717, 3.11]], "H": [[3.164, 9.044, 1.262], [2.162, 1.584, 4.682], [10.389, 7.275, 12.06], [5.124, 8.461, 4.963], [8.728, 1.696, 8.472], [10.176, 8.059, 6.171], [10.812, 3.957, 3.763], [11.174, 9.441, 1.16], [9.294, 1.408, 2.439], [7.983, 0.604, 0.607], [9.382, 4.634, 10.879], [6.051, 10.559, 3.889], [11.704, 3.019, 1.222], [8.718, 9.465, 4.572], [3.739, 11.782, 10.874], [7.968, 7.622, 8.508], [6.239, 6.358, 5.475], [2.864, 11.484, 3.07], [8.081, 11.903, 3.83], [6.163, 0.411, 2.47], [5.886, 8.366, 0.013], [8.205, 3.769, 6.861], [8.198, 5.482, 8.527], [9.48, 10.156, 2.45], [2.066, 10.092, 4.39], [6.136, 1.097, 10.723], [10.514, 7.298, 8.702], [7.256, 7.666, 3.58], [8.777, 3.673, 4.322], [10.012, 2.071, 4.635], [2.986, 3.114, 5.585], [9.489, 5.768, 6.465], [10.705, 0.257, 3.442], [6.596, 3.71, 9.83], [3.5, 1.565, 0.262]], "N": [[11.576, 10.907, 10.559], [11.291, 0.978, 8.673], [0.271, 5.929, 7.462], [11.292, 2.78, 10.799], [0.804, 8.1, 11.958], [0.059, 5.97, 4.557], [3.164, 9.327, 10.831]], "Si": [[10.668, 4.31, 10.218], [10.881, 1.966, 5.82], [0.648, 4.059, 1.352], [5.071, 1.14, 9.681], [3.935, 4.013, 6.343], [4.571, 10.465, 6.692], [1.489, 4.871, 10.391], [2.331, 2.159, 2.944], [1.773, 9.185, 7.628], [0.95, 9.115, 4.332], [11.865, 11.771, 7.462], [3.107, 5.994, 5.533], [6.599, 11.929, 3.756], [1.998, 8.051, 10.669], [2.743, 2.304, 11.344], [3.021, 2.981, 8.332], [11.777, 6.742, 12.026], [9.809, 9.217, 3.57], [2.308, 0.111, 8.995], [4.937, 7.924, 8.068], [9.049, 4.818, 7.516], [3.119, 5.537, 0.238], [11.177, 9.152, 6.214], [0.521, 9.244, 1.16], [5.315, 4.506, 0.687], [7.524, 3.652, 1.35], [10.705, 1.44, 11.789], [7.305, 5.935, 0.898], [0.026, 4.233, 4.342], [2.714, 5.068, 3.389], [6.737, 10.519, 7.736], [0.072, 4.222, 7.604], [1.567, 11.956, 2.495], [9.079, 10.358, 8.637], [10.057, 2.144, 7.97], [1.83, 6.656, 1.92], [7.685, 4.414, 3.63], [11.929, 6.85, 8.888], [5.087, 7.233, 5.816], [5.826, 1.311, 5.376], [4.62, 6.328, 9.89], [6.055, 0.637, 7.614], [4.197, 9.952, 9.56], [3.91, 0.503, 6.446], [12.115, 9.955, 9.215], [11.816, 11.682, 4.139], [8.853, 1.729, 1.056], [3.294, 10.278, 0.356], [0.884, 6.62, 5.984], [6.476, 7.277, 11.29], [5.67, 3.518, 4.678], [8.247, 6.707, 3.004], [1.34, 1.72, 6.05], [11.592, 6.812, 3.029], [4.31, 3.469, 2.744], [0.329, 2.111, 9.703], [7.605, 8.568, 9.616], [10.29, 12.008, 10.037], [5.259, 4.086, 10.395], [0.452, 11.938, 11.651]]}}, "notes_on_the_results": {"known_limit": "A later test found that the cells of amorphous Si₄₈H₂₈C₁₈N₆ at 1.951 g/cm³ (a packing of 84) have partly unmixed. On average, Si is 72% of the atoms in a cell's richer half and 31% in the other, where a random mix would give about 55% and 41%. The means over the cells may therefore depend on their size, and needn't be a uniform film's. "}, "run_times": ["melt and quenches on learned NEPs in LAMMPS, and an anneal on PET-MAD-S 1.6, 6 runs (123 to 125 atoms): 4,596 to 8,911 s each on 4 vCPUs (AMD EPYC, Intel Xeon).", "r²SCAN+rVV10 relaxation in VASP, 5 runs (123 to 125 atoms): 714 to 1,972 s each on 16 vCPUs (AMD EPYC, Intel Xeon).", "r²SCAN response to a field in VASP, 2 runs (123 atoms): 2,225 to 3,493 s each on 16 vCPUs (AMD EPYC).", "r²SCAN+rVV10 force constants in VASP, with no result: 526 s on 16 vCPUs (Intel Xeon).", "r²SCAN+rVV10 elastic constants in VASP, 5 runs (123 to 125 atoms): 1,503 to 1,717 s each on 16 vCPUs (AMD EPYC, Intel Xeon).", "HSE06 levels in VASP, 3 runs (123 to 125 atoms): 102 to 178 s each on 16 vCPUs (AMD EPYC).", "r²SCAN optical spectrum in VASP, 3 runs (123 to 125 atoms): 502 to 850 s each on 16 vCPUs (AMD EPYC).", "r²SCAN response to a field in VASP, with no result: 114 s on 16 vCPUs (AMD EPYC).", "r²SCAN response to a field in VASP (again, by damped steps, as the Born charges had missed their sum rule) (123 atoms): 6,477 s on 16 vCPUs (AMD EPYC).", "r²SCAN+rVV10 force constants in VASP (123 atoms): 860 s on 16 vCPUs (AMD EPYC)."]}